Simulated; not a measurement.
{"formula": "K3Sc2VSe6", "space_group": "C2/m", "property": "magnetic ground state among collinear orders", "method": {"name": "r²SCAN+rVV10", "program": "dft", "known_error": "On insulators without a U in our tests, it told rightly whether a magnet has a net moment or is an antiferromagnet in 124 of 135, missed measured ordered moments by 0.4 μB on average, and gave an order to 9 of 22 that really have none. Its competing phases and elements may have used any of our builds. Put on one zero, their energies agreed within 0.13 meV per atom in nine of ten, but about one magnetic run in fifty ended in another state."}, "notes": ["The moments are spins alone, and a site's is that within a sphere whose radius is about 0.4 of its atom's shortest bond.", "Without a U, the gap in r²SCAN+rVV10 of a compound with moments on an open d shell can be several times too narrow.", "The nearest spins form triangles, whose three spins can't all be opposed. So a non-collinear order, which this search leaves out, may be lower."], "caution": "Some of these results are doubtful; see the notes after them.", "structure": {"cell": {"a": 6.796, "b": 11.747, "c": 7.834, "beta": 106.77}, "sites": [["K", "2a", 0, 0, 0], ["K", "4g", 0, 0.3303, 0], ["Sc", "4h", 0, 0.1659, 0.5], ["V", "2d", 0, 0.5, 0.5], ["Se", "4i", 0.242, 0, 0.6954], ["Se", "8j", 0.2262, 0.3384, 0.6938]], "relaxed_in": "r²SCAN+rVV10", "starting_structure": "a calculated one from the Alexandria database"}, "values": {"magnetic_order": "antiferromagnetic", "kind_of_order_is_decided_in_this_method": true, "net_moment_μB_per_formula_unit": 0.0, "site_moments_μB": {"V": [1.86, -1.86]}, "list_of_orders": [{"order": "the ground state's order (spins opposed in 2/3 of the V–V pairs at 6.78 Å and none at 7.84 Å)", "energy_meV_per_magnetic_atom": -5.0}, {"order": "spins opposed in 2/3 of the V–V pairs at 6.78 Å and all at 7.84 Å", "energy_meV_per_magnetic_atom": -4.8}, {"order": "spins opposed in none of the V–V pairs at 6.78 Å and all at 7.84 Å", "energy_meV_per_magnetic_atom": -0.1}, {"order": "parallel spins", "energy_meV_per_magnetic_atom": 0}]}, "ground_state": {"method": "r²SCAN+rVV10", "program": "dft", "energy_above_hull_meV_per_atom": 17}, "notes_on_the_results": {"notes": ["By their coarse meshes of k-points, the list's energies can be several meV off.", "Spins are opposed in 2/3 of the V–V pairs at 6.79 Å and in none at 7.83 Å. The spins form alternating (110) layers, 5.7 Å apart. With its spins parallel, the net moment is 2.00 μB per formula unit, which counts the spin outside the spheres too.", "This is the lowest state found from seven collinear starts. The list's distances and energies, per V, are from rougher runs with fewer k-points, on the structure relaxed from parallel spins. With the two compared states relaxed and with the full k-points, this state lies 7.1 meV per V below parallel spins. The list leaves out further states, from +1.8 up.", "In its magnetic order, a distortion strains the crystal by up to 0.2%, which is averaged out in the structure that is given."]}}